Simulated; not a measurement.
{"film": "amorphous CaMgSi₂O₆", "guest": "Cs", "method": "Plane-wave PAW DFT in our DFT code, at Γ, in fixed periodic cells with one added atom of the guest. Many starts were proposed by a learned potential, and r²SCAN found every structure here, with a cutoff of 330 eV, coarse grids and a held total spin. Energies are single points at those structures, with a free spin and the program's search for lower electronic states, in r²SCAN, r²SCAN+rVV10 and PBEsol at 570 eV, and in HSE06 and DD-PBE0 at 510 eV. (The cutoffs are smooth, and the program's warnings quote their upper ends, 10% higher.) Another method may prefer another site, spin or path than r²SCAN's. DD-PBE0 is PBE0 with 1/ε∞ of exact exchange, here 0.38. A full shell with a wide gap was tested for a magnetic state only in r²SCAN. There is no spin–orbit coupling, and no thermal or zero-point term. A cell's highest filled and lowest empty Kohn–Sham levels are given where they lie at the guest, shifted for its images, which can put them outside the gap.", "cells": "The film is modelled by 6 periodic cells, with no surface, which were chosen from 8 for a low energy, a wide gap and few dangling bonds. First the learned potential PET-MAD-S 1.6 quenched them from the melt at a median rate of about 70 K/ps, with springs to keep hot anions from pairing. r²SCAN, in an earlier build of our DFT code, then aged each by keeping whichever of over 100 local disturbances lowered it, and r²SCAN+rVV10 relaxed it to zero stress. This record uses 2 of them.", "check_against_measurements": "We found no measured energy of solution or charge level to check these against. Ten ions' bonds in silica, two silicate glasses and As₂Se₃ were a mean of 3.7% from those in X-ray absorption, and mostly too long, which missed our mark of 3%. The measured ions have compensating charges nearby, which these lack, and six are in a glass of another composition.", "known_errors": "Cells scatter by a median 0.14 eV, and in 10 trials another seed's first search moved the stablest energy by a mean of 0.15 eV (each about 6% of a typical one), and at worst by 0.65 eV. In cells four times as large, 9 energies at charge +1 moved by a mean of 0.02 eV (about 1%), 16 at +2 by 0.10 eV (2%), and 10 at higher charges by 0.25 eV (5%), and at worst by 0.53 eV. About a tenth of charged sites have a potential that is centred away from the guest, and can be further off. VASP's r²SCAN, at the same structures, differed from 21 energies of solution by a mean of 0.04 eV (1.5%). A search twice as hard found a site over 0.1 eV lower for 16 of 81 charges, and ended that much higher for 3. Real films have rarer and deeper sites, and other defects, than a few small cells do, and their density may differ.", "film_alone": {"atoms_in_a_cell": {"Ca": 11, "Mg": 11, "O": 66, "Si": 22}, "density_g_per_cm3": 2.88, "r²SCAN_permittivity_at_Γ_as_a_median_of_three_cells": {"static": 7.91, "optical": 2.63}, "gap_at_Γ_eV": {"r²SCAN": 4.8, "r²SCAN+rVV10": 4.7, "PBEsol": 4.13, "HSE06": 5.9, "DD-PBE0": 7.95}}, "definitions": "An energy of solution is that of moving one atom from its own crystal (bcc Cs, relaxed in each semilocal method on a dense mesh), or from the vacuum, to the lowest site found in a cell. Any electrons go to or from the middle of that method's gap. A real contact sets another Fermi level, and each eV higher adds the charge × 1 eV, so a negative energy needn't mean that the metal dissolves. A charge is the whole cell's, and needn't be the guest's oxidation state. Its images are corrected by Kumagai and Oba's scheme. Charges from 0 to +1 were tried. A learned potential relaxed over 100 starts in a cell, in its voids and its bonds, and at each charge r²SCAN relaxed the lowest few and some others. The guest replaces no atom, so a slow reaction with the film could end lower. A charge has values only if r²SCAN leaves no loose electron, hole or spin in the film in at least half of the cells, though the film's own bonds may take up or give a pair of electrons. A level under 0 or over the gap lies in a band. Two of the film's atoms count as bonded up to 0.33 Å over their covalent radii's sum, unless both are Si, Ge, B or P and they share two or more N, O or C neighbours. A bond is listed as broken or made only if their distance also changes by over 0.5 Å, and a metal's contacts with metals, Si or Ge aren't listed.", "stablest_charge_at_mid-gap": {"r²SCAN": "+1", "r²SCAN+rVV10": "+1", "PBEsol": "+1", "HSE06": "+1", "DD-PBE0": "+1"}, "its_mean_energy_of_solution_eV": {"from_its_crystal": {"r²SCAN": -1.48, "r²SCAN+rVV10": -1.89, "PBEsol": -1.51}, "from_the_free_atom": {"r²SCAN": -2.15, "r²SCAN+rVV10": -2.66, "PBEsol": -2.29, "HSE06": -2.02, "DD-PBE0": -2.45}}, "references'_moments_μB": {"the_free_atom": 1.0}, "methods_agree_on": {"the_sign_from_its_crystal": true, "the_sign_from_the_free_atom": true}, "by_charge": {"+1": {"mean_from_its_crystal_eV": {"r²SCAN": -1.48, "r²SCAN+rVV10": -1.89, "PBEsol": -1.51}, "mean_from_the_free_atom_eV": {"r²SCAN": -2.15, "r²SCAN+rVV10": -2.66, "PBEsol": -2.29, "HSE06": -2.02, "DD-PBE0": -2.45}, "r²SCAN_lowest_sites": {"cell 1": {"from_its_crystal_eV": -1.61, "charge_correction_in_that_eV": 0.19, "film's_bonds_changed": {"broken": {"Ca–O": 5, "Mg–O": 1}, "made": {"Ca–O": 4, "Mg–O": 1}}, "neighbours_Å": "O 2.87, O 2.91, O 2.93, O 2.99, O 3.09, O 3.34, O 3.35, O 3.44, O 3.54, O 3.56", "guest's_Bader_charge_e": 0.87, "cell's_moment_μB": 0, "atoms_within_3.6_Å_of_the_guest_xyz": "O -1.82 2.06 -0.81; O 2.39 -1.12 1.21; O -1.66 -0.64 -2.32; O 1.82 0.31 -2.35; O -2.20 -1.80 1.23; O 1.42 -2.77 -1.22; O 0.85 2.77 -1.68; O -0.91 -0.63 3.26; Mg 1.78 -2.90 0.60; O 3.34 1.13 0.21; O -1.75 2.48 1.87"}, "cell 2": {"from_its_crystal_eV": -1.34, "charge_correction_in_that_eV": 0.15, "film's_bonds_changed": {"broken": {"Ca–O": 6, "Mg–O": 4, "Si–O": 2}, "made": {"Ca–O": 9, "Mg–O": 7, "Si–O": 1}}, "neighbours_Å": "O 2.79, O 2.86, O 2.90, O 2.98, O 2.99, O 3.08, O 3.12, O 3.27, O 3.32, O 3.34, O 3.46", "guest's_Bader_charge_e": 0.87, "cell's_moment_μB": 0, "atoms_within_3.6_Å_of_the_guest_xyz": "O 2.30 1.59 0.05; O 1.57 -1.95 -1.39; O -0.50 -1.52 2.42; O -2.75 0.44 1.06; O 0.55 1.42 2.58; O -1.72 -0.80 -2.42; O 0.29 3.04 -0.63; O 0.28 0.82 -3.16; O -2.04 1.69 -2.00; Si -1.30 0.64 -2.99; O 0.18 -3.30 0.50; O -1.63 2.84 1.11; Mg -2.36 -0.87 2.42"}}}}, "charges_with_no_value": {"0": "In r²SCAN an electron lies in the film, away from the guest, in most or all of the cells."}, "run_times": ["the guest's starting places, by geometry alone, 2 runs: 10 to 17 s each on 4 vCPUs (AMD EPYC 9755).", "relaxations with a learned potential, and not DFT, 8 runs (111 atoms): 5 to 37 s each on one shared H100.", "relaxations at each charge, in r²SCAN at the searches' cutoff, in our DFT code, 2 runs (111 atoms): 39 to 50 s each on one H100.", "single points in r²SCAN, then r²SCAN+rVV10, then PBEsol, with the search for lower states, in our DFT code, 4 runs (110 to 111 atoms): 50 to 115 s each on 8 vCPUs (AMD EPYC, AMD EPYC 9755, Intel Xeon).", "single points in HSE06, then DD-PBE0, with the search for lower states, in our DFT code, 2 runs (110 atoms): 20 to 23 s each on one H200.", "single points in HSE06, then DD-PBE0, with the search for lower states, in our DFT code, 2 runs (111 atoms): 15 to 22 s each on one H100.", "relaxations of the film with the guest taken out, in r²SCAN at the searches' cutoff, in our DFT code, 2 runs (110 atoms): 120 to 210 s each on 4 vCPUs (AMD EPYC 9755).", "single points in r²SCAN, with the search for lower states, in our DFT code, 2 runs (110 atoms): 53 to 57 s each on 8 vCPUs (AMD EPYC 9755).", "relaxations at each charge, in r²SCAN at the searches' cutoff, in our DFT code: 2 s on 4 vCPUs (AMD EPYC 9755).", "the free atom in r²SCAN, in our DFT code (1 atoms): 30 s on 8 vCPUs (AMD EPYC).", "the free atom in r²SCAN+rVV10, in our DFT code (1 atoms): 37 s on 8 vCPUs (AMD EPYC).", "the free atom in PBEsol, in our DFT code (1 atoms): 22 s on 8 vCPUs (AMD EPYC).", "the free atom in HSE06, in our DFT code (1 atoms): 32 s on 8 vCPUs (AMD EPYC).", "the free atom in DD-PBE0, in our DFT code (1 atoms): 71 s on 8 vCPUs (AMD EPYC 9755).", "the guest's own crystal, relaxed in r²SCAN, in our DFT code (1 atoms): 26 s on 8 vCPUs (AMD EPYC).", "the guest's own crystal, relaxed in r²SCAN+rVV10, in our DFT code (1 atoms): 19 s on 8 vCPUs (AMD EPYC).", "the guest's own crystal, relaxed in PBEsol, in our DFT code (1 atoms): 12 s on 8 vCPUs (AMD EPYC)."]}